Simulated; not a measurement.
{"formula": "FrRb2Au3Sb2", "space_group": "R-3m", "property": "lattice thermal conductivity", "of": {"temperature_K": 300}, "method": {"name": "the phonons' Boltzmann equation with three-phonon, four-phonon and isotope scattering, and wave-like tunnelling between branches, on forces from r²SCAN+rVV10", "program": "The DFT code, phono3py 4.13 and FourPhonon 1.3, with our own scripts for the force constants", "known_error": "In our tests near 300 K, some in PBEsol, crystals that were too anharmonic for this method or had imaginary modes came out at 0.3 to 4 times the measured value."}, "notes": ["The crystal is taken as perfectly ordered, and any mixing of its elements on one kind of site, as in a solid solution, would usually lower the conductivity, and greatly if their masses differ widely.", "Fr is taken as one isotope, and the defects that radioactive decay leaves in a real crystal, which lower its conductivity, are left out.", "Wavevectors q are in the reciprocal axes of the conventional cell.", "The vibrations are calculated without spin–orbit coupling, which can shift them with such heavy atoms.", "The remaining notes are on the crystal's structure and ground state.", "Nearly all the compounds of Fr from which the hull is built are copies of like elements' compounds, so a missing competing phase is likelier than usual.", "The gap in r²SCAN+rVV10 is typically 20 to 30% too narrow, by our tests."], "caution": "Some of these results are doubtful; see the notes after them.", "structure": {"cell": {"a": 6.511, "c": 21.9}, "sites": [["Fr", "3a", 0, 0, 0], ["Rb", "6c", 0, 0, 0.4197], ["Au", "9d", 0.5, 0, 0.5], ["Sb", "6c", 0, 0, 0.2527]], "relaxed_in": "r²SCAN+rVV10", "starting_structure": "a guess, made by putting other elements into another crystal's structure, with its cell estimated from like compounds, by learned potentials and a fit to DFT's volumes"}, "values": {"conductivity_W_per_m_K": null}, "ground_state": {"method": "r²SCAN+rVV10", "program": "dft", "energy_above_hull_meV_per_atom": 0, "magnetic_order": "none"}, "notes_on_the_results": {"notes": ["The conductivity isn't settled, since at 300 K the calculated widths of its phonons are on average 22.4% of their frequencies, counting none as over 100%, and we trust this perturbation theory only up to 8%. Without four-phonon scattering, whose calculated rates are unsure once they are so high, the mean width would be 4.7%. The fitted force constants give no imaginary phonon.", "The solution itself came to 0.18 W/(m K), as a mean over directions. That and the figures below may be far off, and count as no values. In our tests, crystals that were too anharmonic mostly came out at 0.4 to 0.9 times their measured conductivities, but CuI at 4 times. The force constants were fitted to the forces in 108 randomly displaced supercells, with Born charges found by perturbation theory with r²SCAN.", "By direction, the solution came to 0.18 W/(m K) in the plane of a and b, and 0.20 along c.", "The heat capacity is 1.22 MJ/(m³ K). In displacements as large as classical thermal motion's, the cubic forces are 27% of the harmonic ones. The strongest bonds set that figure, which says little of a loosely held atom. Over all the modes, most of which carry little heat, the phonons' widths are on average 22.4% of their frequencies, and would be 4.7% without four-phonon scattering. Four-phonon collisions make 47% of the scattering of those that carry the heat.", "Half of the heat is carried by phonons below 13 cm⁻¹, and nine tenths below 129, in a spectrum that reaches 194 and whose widest gap runs from 97 to 121. Half is carried by free paths of over 8.4 nm, in modes that hold 0.37% of the heat capacity. Half is carried by phonons that are faster than 1.1 km/s, and half by those that live longer than 7.4 ps. These medians follow whichever modes still carry the heat, so more scattering can raise them.", "By frequency, in steps of 20 cm⁻¹ from zero, the shares of the heat are 68, 7, 8, 4, 1, 0, 3, 3 and 4%, with 1% above 180. By branch, counted from the lowest at each wavevector, the first 6 carry 27, 29, 13, 1, 1 and 1%, and the other 18 together 27%.", "These are the 8 modes with the largest shares of the heat on this mesh of 1,521 wavevectors, each with its number of equivalent wavevectors, its frequency, speed and lifetime, and their joint share: branch 3 at q = (1/13, 0, 0), ×6, 9 cm⁻¹, 2.1 km/s, 19 ps, 8.0%; branch 1 at q = (1/13, 0, 0), ×6, 5 cm⁻¹, 1.2 km/s, 43 ps, 5.8%; branch 2 at q = (1/13, 0, 0), ×6, 6 cm⁻¹, 1.4 km/s, 30 ps, 5.6%; branch 2 at q = (1/13, 0, 1/3), ×6, 9 cm⁻¹, 1.3 km/s, 26 ps, 4.4%; branch 2 at q = (0, 1/13, 1/3), ×6, 8 cm⁻¹, 1.2 km/s, 30 ps, 4.4%; branch 1 at q = (1/13, 0, 1/3), ×6, 7 cm⁻¹, 1.1 km/s, 22 ps, 2.5%; branch 1 at q = (1/13, 1/13, 1/3), ×12, 10 cm⁻¹, 1.2 km/s, 11 ps, 2.3%; branch 2 at q = (0, 0, 1/3), ×2, 7 cm⁻¹, 1.3 km/s, 30 ps, 2.1%. The modes nearest Γ also stand for the longer waves that the mesh misses, so their shares, and those of the lowest frequencies, depend on the mesh. The four-phonon rates are sampled at random, so the lifetime and share of a mode that is scattered mostly that way can be far off.", "It would be 116% higher without four-phonon scattering, the same with one isotope of each element, and the same by relaxation times. The rise without four-phonon scattering is more than those collisions' share suggests, partly since it rests on modes with little other scattering, which are sampled coarsely. Tunnelling between modes gives 44% of it, or 0.08 W/(m K), which is left out of the shares of the heat above. Our own correction for the longest sound waves, which phono3py's mesh samples poorly, gives 9% of the conductivity. In grains of 100 nm, whose walls scatter every phonon, it is 0.17 W/(m K), or 94% as much. That includes 0.08 W/(m K) of tunnelling, which was calculated again with the walls' scattering added to the modes' widths. Of the heat in those grains, tunnelling aside, half is carried below 15 cm⁻¹ and nine tenths below 137, and the lowest three branches carry 65%. With tunnelling, the conductivity within such a grain is 0.16 W/(m K) along a, 0.16 along b and 0.18 along c. Tunnelling isn't calculated again for the mean values without four-phonon scattering and with one isotope of each element, but is held at 0.08 W/(m K).", "By the fitted force constants, the lowest optical mode at Γ is 25 cm⁻¹, with 66% of its kinetic energy on Au and 22% on Sb; and the lowest mode of the waves that double the cell, at q = (0, 1/2, 1), is 19 cm⁻¹, with 56% of its kinetic energy on Au, 23% on Fr and 18% on Sb. Under 40 cm⁻¹ the fit can be off by tens of cm⁻¹, and can hide a weak instability. A mode can be low because its atoms are heavy, so these shares needn't show which atom is held most loosely.", "At 300 K its phonons are strongly damped. Heat then also shifts their frequencies, which is left out, and can change the value by a third or more.", "A separate calculation of its harmonic spectrum, by frozen waves, found no imaginary mode at its own wavevectors."]}, "run_times": {"this_property": ["Drawing of randomly displaced supercells: 2 s on 4 vCPUs (Intel Xeon).", "r²SCAN+rVV10 single point, 98 runs: from 42 s (24 atoms, 12 k-points) to 3.1 min (40 atoms, 9 k-points) on 16 vCPUs, summing to 2.5 h.", "r²SCAN+rVV10 single point, 14 runs (24 atoms): from 2.2 min (6 k-points) to 5.8 min (2×2×2 k-mesh) on 4 vCPUs (Intel Xeon), summing to 57 min.", "r²SCAN DFPT permittivity and Born charges with their ground state (8 atoms, 108 k-points, 600-point k-mesh for the field's response in a reduced basis): 6.5 min on 16 vCPUs (Intel Xeon).", "phono3py and FourPhonon, phonon Boltzmann transport with three-phonon scattering and randomly sampled four-phonon processes, after a fit of force constants to given forces (8 atoms, 1,521 three-phonon q-points): 3.0 min on 16 vCPUs (AMD EPYC).", "Together these used 46 vCPU-hours."]}}